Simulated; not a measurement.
{"formula": "Y2TiPt4Ge3", "space_group": "P-4m2", "property": "Bader charges", "method": {"name": "r²SCAN, with Bader's analysis of the density", "program": "our DFT code", "known_error": "In our tests on over 100 crystals, our DFT code's and VASP's mean charges of an element differed by 0.01 e in the median, and by about 0.3 e at most, in perchlorates, where our DFT code's match a calculation with all the electrons."}, "notes": ["Sites are numbered by element in the order of the structure's list, and are given only where an element's atoms differ by 0.05 e or more.", "A Bader charge is not an oxidation state: in a salt it's usually smaller, and in an alloy it also counts how the atoms share the space.", "Our own script averages the atoms' charges, and gives any maximum of the density on a bond between two like atoms of a non-metal or metalloid to those atoms.", "Electrons between the atoms, as in an electride, count as an atom's unless the density has a maximum there.", "The values leave out spin–orbit coupling."], "caution": "The crystal's structure or ground state is in some doubt; see the notes after the results.", "structure": {"cell": {"a": 4.098, "c": 10.95}, "sites": [["Y", "2g", 0, 0.5, 0.2643], ["Ti", "1a", 0, 0, 0], ["Pt", "1c", 0.5, 0.5, 0.5], ["Pt", "1d", 0, 0, 0.5], ["Pt", "2g", 0, 0.5, 0.8599], ["Ge", "1b", 0.5, 0.5, 0], ["Ge", "2g", 0, 0.5, 0.6391]], "relaxed_in": "r²SCAN", "starting_structure": "a calculated one from the Alexandria database"}, "values": {"mean_charges_e": {"Y": 1.81, "Ti": 1.48, "Pt": -1.33, "Ge": 0.08}, "charges_of_unlike_sites_e": {"Pt1": -0.88, "Pt2": -0.84, "Pt3": -1.81, "Ge1": 0.01, "Ge2": 0.11}, "mean_basin_volumes_Å3": {"Y": 15.3, "Ti": 10.4, "Pt": 23.6, "Ge": 16.1}}, "ground_state": {"method": "r²SCAN", "program": "our DFT code", "energy_above_hull_meV_per_atom": 88, "magnetic_order": "ferromagnetic", "kind_of_order_is_decided_in_this_method": false}, "notes_on_the_results": {"notes": ["The remaining notes are on the crystal's structure and ground state.", "The magnetic order is undecided, since the lowest states are too close to rank with confidence. DFT often gives a metal weak moments that the real one lacks, so this one's may not be real.", "Spin–orbit coupling takes the ground state's largest spin moment from 0.30 to 0.16 μB."]}, "run_times": {"this_property": ["Our DFT code, r²SCAN single point with Bader charges (10 atoms, 576 k-points, spin-polarised): 51 s on 16 vCPUs (AMD EPYC)."]}}